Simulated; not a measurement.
{"formula": "OsF7", "space_group": "P-1", "property": "relaxed structure and formation energy", "method": {"name": "r²SCAN+rVV10", "program": "dft", "known_error": "On crystals of molecules or chains in our tests, it missed measured formation enthalpies by 0.07 eV per atom and volumes by 3% on average; but in 131 F-rich crystals, r²SCAN+rVV10, mostly without a U, made every volume smaller than the measured one, by 6% on average. Its competing phases and elements may have used any of our builds. Put on one zero, their energies agreed within 0.13 meV per atom in nine of ten, but about one magnetic run in fifty ended in another state."}, "notes": ["DFT took every step of the relaxation. No distortion of lower symmetry was looked for, except any that an order of spins or orbitals brings, so the crystal may be unstable against one.", "The values with spin–orbit coupling rest on a further run, with no atom moved and the spins started along c. All the others leave it out.", "The hull is built from a list of measured and predicted phases of these elements, in the same method. Most of those were relaxed by a learned potential and then loosely by DFT, which in a few left the potential's cell as it was.", "In our tests the cohesive energies of 22 transition metals missed by 0.4 eV per atom on average, and a compound carries its elements' errors in proportion.", "The cohesive energy is relative to free atoms, and not to free molecules.", "A label such as F1 counts that element's sites, in the structure's order.", "The formation energy is relative to hcp Os and F₂ molecules.", "Another structure of this formula may hold other molecules, as an isomer does, and then isn't a form of the same compound.", "Its gap is called direct or indirect in the zone of the magnetic cell, which is twice as large as the crystal's primitive cell and folds its bands.", "Its two gaps alone don't show whether spin–orbit coupling has inverted the bands.", "Without a U, the gap in r²SCAN+rVV10 of a compound with moments on an open d shell can be several times too narrow.", "The magnetic orders were compared without spin–orbit coupling, which is strong on Os, and can change which is lowest.", "r²SCAN+rVV10 can choose the wrong magnetic order, or give one to a crystal that really has none."], "caution": "Some of these results are doubtful; see the notes after them.", "structure": {"cell": {"a": 4.98, "b": 4.989, "c": 9.329, "alpha": 84.5, "beta": 103.17, "gamma": 115.04}, "sites": [["Os", "2i", 0.2077, 0.3359, 0.2465], ["F", "2i", -0.0075, 0.4119, 0.7929], ["F", "2i", 0.01, 0.7205, 0.6085], ["F", "2i", 0.4247, 0.1827, 0.169], ["F", "2i", 0.1302, 0.9494, 0.8629], ["F", "2i", 0.3126, 0.553, 0.0785], ["F", "2i", 0.2977, 0.0706, 0.3853], ["F", "2i", 0.5461, 0.6255, 0.3524]], "relaxed_in": "r²SCAN+rVV10", "before_relaxation": {"source": "a guess, made by putting other elements into another crystal's structure, and relaxing or resizing it with learned potentials", "space_group": "P-1", "cell": {"a": 5.259, "b": 5.301, "c": 9.374, "alpha": 90.63, "beta": 92.07, "gamma": 114.44}, "sites": [["Os", "2i", 0.1308, 0.3381, 0.2583], ["F", "2i", 0.0463, 0.4246, 0.7268], ["F", "2i", 0.0717, 0.7991, 0.5803], ["F", "2i", 0.1925, 0.0858, 0.142], ["F", "2i", 0.2156, 0.8678, 0.8313], ["F", "2i", 0.2605, 0.5375, 0.0949], ["F", "2i", 0.3566, 0.2125, 0.365], ["F", "2i", 0.4092, 0.6551, 0.3429]]}}, "values": {"formation_energy_eV_per_atom": -1.736, "energy_above_hull_meV_per_atom": 0, "cohesive_energy_eV_per_atom": 3.59, "band_gap_eV": 0.07, "gap_is_direct": false, "least_direct_gap_eV": 0.16, "density_g_per_cm3": 5.25, "volume_Å3_per_atom": 12.78, "magnetic_order": "antiferromagnetic", "kind_of_order_is_decided_in_this_method": false, "net_moment_μB_per_formula_unit": 0.0, "formation_energy_with_spin_orbit_eV_per_atom": -1.739, "band_gap_with_spin_orbit_eV": 0.13, "dimensions_of_bonding": 0, "is_polar": false, "nearest_neighbours_Å": {"Os–F": 1.83}, "neighbours": {"Os": "7 F at 1.83 to 1.88 Å [OsF₇ pentagonal bipyramid]", "F1, F2, F3, F4, F5, F6 and F7": "1 Os at 1.83 to 1.88 Å"}, "lowest_mixture_of_other_formulas": [{"formula": "OsF6", "space_group": "Pnma", "share_of_atoms": 0.875, "formation_energy_eV_per_atom": -1.909, "structure_is_from": "the Materials Project"}, {"formula": "F2", "space_group": "Cmce", "share_of_atoms": 0.125, "formation_energy_eV_per_atom": -0.092, "structure_is_from": "the Materials Project"}], "energy_above_that_mixture_meV_per_atom": -54}, "notes_on_the_results": {"notes": ["The crystal's relaxation moved far from the starting structure.", "The strongest bonds, judged by their lengths, form separate OsF₇ groups, and the shortest contact between those is F–F at 2.65 Å.", "Another structure of this formula, one built by analogy with a form of ReF₇, in space group P-1 too, is level with the crystal, and has nearly the same volume.", "The magnetic order is undecided, since the lowest states are too close to rank with confidence."]}, "run_times": {"relaxation_and_ground_state": ["The learned potential PET-MAD, first guess at the structure, which DFT may not use (16 atoms): 11 s on 4 vCPUs (AMD EPYC).", "r²SCAN+rVV10 single point, 46 runs: from 11 s (16 atoms, 108 k-points, light settings) to 40 s (32 atoms, 48 k-points, spin-polarised, light settings) on 16 vCPUs, summing to 16 min.", "r²SCAN+rVV10 relaxation, 14 runs (spin-polarised): from 17 s (16 atoms, 80 k-points, 2 steps) to 4.4 min (16 atoms, 168 k-points, 24 steps) on 16 vCPUs, summing to 26 min.", "r²SCAN+rVV10 single point with band energies, 3 runs (32 atoms, spin-polarised): from 44 s (70 k-points, bands at 15 k-points) to 4.5 min (252 k-points, bands at 287 k-points) on 16 vCPUs (Intel Xeon), summing to 7.4 min.", "r²SCAN+rVV10+SOC single point with band energies, 2 runs (32 atoms, 70 k-points): 98 s (with a search for the band edges over many further k-points) and 1.8 min (bands at 15 k-points) on 16 vCPUs (Intel Xeon).", "Together these used 14 vCPU-hours."]}}